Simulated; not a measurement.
{"material": "Ru₂Si on InP(110)", "family": "semiconductors under one contact", "design": {"semiconductor": "InP", "face": "(110)", "contact": "Ru2Si"}, "name": "Ru₂Si on InP(110)", "semiconductor": "InP", "semiconductor_face": "(110)", "contact": "Ru2Si", "contact_structure": "Co₂Si type", "contact_space_group": "Pnma", "spin": "none, so any magnetic order is left out", "terminating_element": null, "segregated_element": null, "method": "Periodic cells of alternating semiconductor and contact, each with two interfaces and its own orientation of the contact, which takes the strain. The learned potential PET-MAD chose each cell's endings and arrangement. Our DFT code then relaxed all but the semiconductor's middle in r²SCAN (PAW, 480 eV). A barrier joins r²SCAN's Fermi level to the bulk's HSE06 band edges through the electrostatic potential in that middle, with spin–orbit coupling in the valence edge. It and the interface energy are means of the cell's two interfaces. The interface energy is against the bulk semiconductor and the strained contact, whose strain energy is the learned potential's, at the chemical potentials given, which are in the middle of any range that is left free, and against the pure element for any added atoms. That with no reservoir has each cell at the potentials that favour it least, of those that the two crystals allow. A relaxation has settled once its forces are under 0.12 eV/Å and the next step promises under 0.03 eV, or once they are under 0.35 eV/Å and two steps have gained under 0.03 eV.", "check_against_measurements": {"summary": "The calculated electron barriers were compared with 84 published values, for cleanly laid metals and a few silicides on 16 semiconductors, and their difference between two semiconductors under one contact was 0.42 eV off (root mean square), or 0.38 eV without two partly finished cases. Diamond, SiC, GaN and ZnO were then set aside, as their barriers had been 0.6 to 1.2 eV off in separate checks of changing the contact, and on the other eleven it was 0.30 eV off, against 0.58 eV for predicting none, with barriers that were 0.16 eV too low on average, and nearly 0.4 eV on ZnS, ZnTe and CdTe. The difference between two contacts on one III–V crystal was worse than predicting none, and so was that between two nitrides or other such compounds on Si or Ge. On Ge, counting a later comparison, six of the seven contacts that were calculated under 0.35 eV measure 0.49 to 0.60. The ordered alloys, InAs, GaSb, AlSb, AlP, BP, BAs, BeTe, CdSe, the polar faces of CdS, compound contacts on any of these but Si and Ge, hole barriers, interface energies and the effect of changing the face are unchecked.", "properties": {"electron barrier": {"bar": "missed, with an error in a change of 0.42 eV, against a bar of 0.40 and 1.50 for predicting no change, once two partly finished cases are counted", "least_change_taken_as_resolved": "0.45 eV"}}, "failed": {"a barrier's change between two contacts on one III–V crystal": "an error in a change of 0.22 eV, against a bar of 0.40 and 0.17 for predicting no change", "a barrier's change between two nitrides or other such compounds on Si or Ge": "an error in a change of 0.36 eV, against a bar of 0.40 and 0.26 for predicting no change"}}, "notes": ["with one cell, the barrier is that of the arrangement found, and another search could give a different one", "every interface is clean and at 0 K; the search lets the outer 3 to 4 Å of each crystal mix, which for a reactive metal can take up most or all of the contact, as that may be only 11 Å thick", "the search is short and can miss the lowest arrangement, and the barriers have no image lowering or band bending", "the k-mesh is shifted to leave out the zone's centre, so states at a band's very edge aren't sampled; a negative barrier means that the Fermi level lies in the band, and its size is rough", "VASP supplied the band edges' small steps from the k-mesh to the true extrema, and the spin–orbit shift"], "caution": "Some of these results are doubtful; see the notes after them.", "electron_barrier_eV": 0.19, "hole_barrier_eV": 1.15, "hse06_band_gap_eV": 1.34, "interface_energy_J_per_m2": 0.94, "interface_energy_with_no_reservoir_J_per_m2": 1.02, "values_are": "means over the cells", "cells_without_a_result": 0, "barrier_standard_error_eV": 0.14, "barrier_standard_error_is": "from the 0.14 eV by which such a contact's cells usually scatter", "chemical_potentials_against_the_elements_eV": {"In": -0.38, "P": -0.38, "Ru": -0.3, "Si": -0.6}, "cells": [{"contact_face": "(010)", "contact_strains_percent": [-2.2, -2.9], "area_angstrom2": 73.9, "formula": "In39P40Ru55Si28", "electron_barrier_eV": 0.19, "hole_barrier_eV": 1.15, "interface_energy_J_per_m2": 0.94, "rough_electron_barriers_at_the_semiconductors_upper_and_lower_faces_from_the_field_in_its_middle_eV": [0.09, 0.28], "k_mesh": [4, 4, 1], "largest_force_eV_per_angstrom": 0.206, "relaxation_settled": true, "thickest_mixed_layer_angstrom": 0.0, "contact_atoms": 83, "contact_atoms_over_3.6_angstrom_from_the_semiconductors": 60, "structure_from_the_learned_potential": {"lattice_angstrom": [[4.174, 5.904, 0.0], [-8.349, 5.904, 0.0], [-0.215, 3.114, 41.925]], "species": ["Ru", "Ru", "Ru", "Ru", "Ru", "Ru", "Ru", "Si", "Si", "Ru", "Si", "Si", "Si", "Si", "Si", "Si", "Ru", "Ru", "Ru", "Ru", "Ru", "Ru", "Ru", "In", "P", "P", "P", "In", "In", "P", "In", "In", "P", "P", "In", "In", "P", "P", "In", "In", "P", "In", "In", "In", "P", "P", "P", "In", "In", "In", "P", "P", "P", "In", "In", "In", "P", "P", "P", "In", "In", "In", "P", "P", "P", "In", "In", "In", "P", "P", "P", "In", "In", "In", "P", "P", "P", "In", "P", "P", "P", "In", "In", "In", "P", "In", "In", "P", "P", "P", "P", "In", "P", "In", "In", "In", "In", "In", "P", "P", "P", "P", "Ru", "Ru", "Ru", "Ru", "Ru", "Ru", "Ru", "Si", "Si", "Ru", "Si", "Si", "Ru", "Si", "Si", "Ru", "Si", "Ru", "Si", "Ru", "Ru", "Ru", "Ru", "Ru", "Si", "Si", "Ru", "Ru", "Ru", "Ru", "Si", "Si", "Ru", "Ru", "Ru", "Ru", "Si", "Si", "Ru", "Ru", "Si", "Si", "Ru", "Ru", "Ru", "Ru", "Ru", "Ru", "Si", "Si", "Ru", "Ru", "Ru", "Ru", "Si", "Si", "Ru", "Ru", "Ru", "Ru"], "cartesian_positions_angstrom": [[-3.608, 3.099, -15.927], [2.098, 5.146, -15.764], [-1.996, 8.158, -15.74], [-4.091, 6.245, -15.657], [-7.874, 6.091, -15.703], [-0.203, 6.236, -15.674], [-0.03, 3.253, -15.704], [-6.306, 7.894, -15.595], [-2.121, 4.932, -15.642], [-4.337, 9.22, -15.505], [-5.886, 4.644, -15.573], [-1.745, 1.575, -15.47], [3.526, 5.122, -13.82], [-0.323, 8.198, -13.897], [-4.074, 7.648, -13.735], [-0.135, 4.586, -13.768], [1.938, 3.342, -13.606], [-2.152, 3.3, -13.62], [-6.038, 6.397, -13.525], [-1.959, 6.413, -13.445], [1.366, 6.45, -13.336], [-2.403, 9.276, -13.262], [-0.172, 1.503, -13.136], [-4.116, 4.825, -12.361], [-6.637, 7.881, -11.831], [-1.922, 1.989, -11.755], [-2.305, 7.795, -11.576], [-3.402, 11.154, -11.536], [-0.22, 5.989, -11.28], [-4.19, 4.485, -9.584], [2.084, 2.979, -9.471], [-2.151, 2.986, -9.38], [-0.033, 4.452, -9.313], [-4.129, 10.31, -9.297], [-2.01, 8.827, -9.218], [-4.194, 5.839, -7.385], [-6.238, 7.403, -7.364], [2.094, 7.392, -7.318], [0.018, 0.044, -7.271], [0.025, 5.919, -7.245], [-2.094, 7.3, -7.234], [-2.087, 8.855, -5.218], [-6.262, 8.855, -5.218], [-2.087, 2.952, -5.218], [-4.174, 4.428, -5.218], [-4.174, 10.331, -5.218], [0.0, 4.428, -5.218], [-4.174, 5.904, -3.131], [-4.174, 11.807, -3.131], [0.0, 5.904, -3.131], [-2.087, 7.38, -3.131], [-6.262, 7.38, -3.131], [2.087, 7.38, -3.131], [-2.087, 8.855, -1.044], [-6.262, 8.855, -1.044], [-2.087, 2.952, -1.044], [-4.174, 4.428, -1.044], [-4.174, 10.331, -1.044], [0.0, 4.428, -1.044], [-4.174, 5.904, 1.044], [-8.349, 5.904, 1.044], [0.0, 5.904, 1.044], [-2.087, 7.38, 1.044], [-6.262, 7.38, 1.044], [2.087, 7.38, 1.044], [-2.087, 8.855, 3.131], [-6.262, 8.855, 3.131], [-2.087, 2.952, 3.131], [-4.174, 4.428, 3.131], [-4.174, 10.331, 3.131], [0.0, 4.428, 3.131], [-4.174, 5.904, 5.218], [-8.349, 5.904, 5.218], [0.0, 5.904, 5.218], [-2.087, 7.38, 5.218], [-6.262, 7.38, 5.218], [2.087, 7.38, 5.218], [2.073, 2.972, 7.265], [-4.177, 4.374, 7.282], [-4.187, 10.326, 7.296], [-0.003, 4.44, 7.313], [-2.108, 8.833, 7.316], [-2.076, 2.934, 7.329], [-4.188, 5.851, 9.324], [-6.258, 7.298, 9.292], [4.106, 5.957, 9.314], [0.053, 5.93, 9.376], [-2.097, 7.311, 9.417], [-2.106, 1.571, 9.536], [0.104, 4.32, 11.34], [-4.178, 10.285, 11.306], [-6.21, 8.716, 11.354], [-4.323, 4.457, 11.452], [-2.13, 8.744, 11.506], [-2.14, 3.088, 11.708], [-4.282, 11.627, 13.405], [-4.824, 5.442, 13.721], [0.95, 5.049, 13.612], [-6.158, 8.187, 13.92], [-2.552, 8.187, 13.996], [-2.595, 2.345, 14.175], [-1.73, 5.239, 14.154], [-4.401, 7.77, 15.299], [2.353, 6.41, 15.416], [-7.011, 6.645, 15.415], [-3.043, 4.148, 15.696], [-1.972, 6.83, 15.723], [-2.157, 9.585, 15.75], [1.965, 3.497, 15.895], [-0.497, 2.409, 15.976], [0.12, 7.838, 16.019], [-0.317, 4.805, 15.95], [-4.282, 10.63, 16.032], [-4.899, 5.588, 16.26], [-2.294, 2.245, 17.708], [-6.056, 7.715, 17.781], [1.59, 5.262, 17.762], [-0.434, 0.422, 17.874], [-1.823, 4.576, 17.867], [-4.554, 3.517, 17.99], [-2.329, 8.236, 17.887], [-3.57, 6.215, 18.024], [-6.384, 5.386, 18.017], [-4.334, 9.338, 17.932], [-0.471, 6.613, 18.057], [0.305, 3.133, 18.079], [-4.229, 10.935, 19.92], [-0.087, 8.035, 20.034], [-4.531, 7.775, 20.148], [-0.351, 4.814, 20.104], [-2.365, 9.453, 20.038], [1.771, 6.54, 19.919], [-4.987, 5.435, 20.005], [-0.865, 2.45, 20.096], [-7.156, 7.144, 19.971], [-2.946, 4.144, 20.001], [2.076, 3.842, 19.957], [-2.09, 6.766, 20.253], [-5.94, 7.641, 22.09], [-1.73, 4.807, 22.076], [-4.653, 3.387, 22.149], [-0.462, 0.498, 22.014], [-2.625, 8.123, 22.128], [1.725, 5.12, 22.058], [-6.452, 5.333, 22.09], [-2.215, 2.444, 22.134], [-3.803, 5.924, 22.092], [0.484, 3.054, 22.087], [-4.434, 9.659, 22.088], [-0.057, 6.643, 22.108], [-4.233, 10.901, 24.316], [0.012, 7.948, 24.253], [-4.552, 7.763, 24.007], [-0.341, 4.825, 24.023], [-2.387, 9.419, 24.185], [1.905, 6.447, 24.195], [-5.098, 5.407, 24.092], [-0.87, 2.53, 24.155], [-7.24, 7.129, 24.213], [-2.984, 4.225, 24.197], [2.082, 3.78, 24.22], [-2.064, 6.758, 24.044]]}, "structure_relaxed_in_r2scan": {"lattice_angstrom": [[4.174, 5.904, 0.0], [-8.349, 5.904, 0.0], [-0.193, 3.111, 41.92]], "species": ["Ru", "Ru", "Ru", "Ru", "Ru", "Ru", "Ru", "Si", "Si", "Ru", "Si", "Si", "Si", "Si", "Si", "Si", "Ru", "Ru", "Ru", "Ru", "Ru", "Ru", "Ru", "In", "P", "P", "P", "In", "In", "P", "In", "In", "P", "P", "In", "In", "P", "P", "In", "In", "P", "In", "In", "In", "P", "P", "P", "In", "In", "In", "P", "P", "P", "In", "In", "In", "P", "P", "P", "In", "In", "In", "P", "P", "P", "In", "In", "In", "P", "P", "P", "In", "In", "In", "P", "P", "P", "In", "P", "P", "P", "In", "In", "In", "P", "In", "In", "P", "P", "P", "P", "In", "P", "In", "In", "In", "In", "In", "P", "P", "P", "P", "Ru", "Ru", "Ru", "Ru", "Ru", "Ru", "Ru", "Si", "Si", "Ru", "Si", "Si", "Ru", "Si", "Si", "Ru", "Si", "Ru", "Si", "Ru", "Ru", "Ru", "Ru", "Ru", "Si", "Si", "Ru", "Ru", "Ru", "Ru", "Si", "Si", "Ru", "Ru", "Ru", "Ru", "Si", "Si", "Ru", "Ru", "Si", "Si", "Ru", "Ru", "Ru", "Ru", "Ru", "Ru", "Si", "Si", "Ru", "Ru", "Ru", "Ru", "Si", "Si", "Ru", "Ru", "Ru", "Ru"], "cartesian_positions_angstrom": [[-3.651, 3.072, -15.917], [2.086, 5.132, -15.748], [-2.035, 8.108, -15.744], [-4.175, 6.263, -15.669], [-7.844, 5.995, -15.719], [-0.215, 6.215, -15.663], [-0.108, 3.249, -15.642], [-6.367, 7.895, -15.604], [-2.184, 4.946, -15.601], [-4.362, 9.184, -15.538], [-5.875, 4.581, -15.524], [-1.799, 1.556, -15.41], [3.514, 5.117, -13.791], [-0.377, 8.207, -13.866], [-4.121, 7.623, -13.726], [-0.18, 4.585, -13.692], [1.909, 3.362, -13.631], [-2.205, 3.298, -13.598], [-6.078, 6.385, -13.533], [-1.993, 6.41, -13.491], [1.314, 6.446, -13.321], [-2.481, 9.28, -13.288], [-0.205, 1.497, -13.116], [-4.144, 4.827, -12.322], [-6.657, 7.883, -11.849], [-1.943, 1.981, -11.731], [-2.62, 7.742, -11.555], [-3.398, 11.155, -11.504], [-0.347, 6.176, -11.218], [-4.155, 4.493, -9.576], [2.126, 2.992, -9.492], [-2.106, 2.999, -9.354], [-0.002, 4.472, -9.368], [-4.056, 10.267, -9.272], [-1.918, 8.768, -9.272], [-4.185, 5.858, -7.392], [-6.231, 7.421, -7.361], [2.102, 7.385, -7.303], [0.036, 0.045, -7.286], [0.035, 5.894, -7.27], [-2.073, 7.304, -7.232], [-2.087, 8.855, -5.218], [-6.262, 8.855, -5.218], [-2.087, 2.952, -5.218], [-4.174, 4.428, -5.218], [-4.174, 10.331, -5.218], [0.0, 4.428, -5.218], [-4.174, 5.904, -3.131], [-4.174, 11.807, -3.131], [0.0, 5.904, -3.131], [-2.087, 7.38, -3.131], [-6.262, 7.38, -3.131], [2.087, 7.38, -3.131], [-2.087, 8.855, -1.044], [-6.262, 8.855, -1.044], [-2.087, 2.952, -1.044], [-4.174, 4.428, -1.044], [-4.174, 10.331, -1.044], [0.0, 4.428, -1.044], [-4.174, 5.904, 1.044], [-8.349, 5.904, 1.044], [0.0, 5.904, 1.044], [-2.087, 7.38, 1.044], [-6.262, 7.38, 1.044], [2.087, 7.38, 1.044], [-2.087, 8.855, 3.131], [-6.262, 8.855, 3.131], [-2.087, 2.952, 3.131], [-4.174, 4.428, 3.131], [-4.174, 10.331, 3.131], [0.0, 4.428, 3.131], [-4.174, 5.904, 5.218], [-8.349, 5.904, 5.218], [0.0, 5.904, 5.218], [-2.087, 7.38, 5.218], [-6.262, 7.38, 5.218], [2.087, 7.38, 5.218], [2.088, 2.98, 7.274], [-4.158, 4.38, 7.273], [-4.171, 10.338, 7.298], [0.019, 4.464, 7.313], [-2.091, 8.837, 7.33], [-2.048, 2.939, 7.347], [-4.166, 5.863, 9.321], [-6.235, 7.313, 9.287], [4.125, 5.959, 9.34], [0.113, 5.99, 9.366], [-2.077, 7.324, 9.413], [-2.048, 1.633, 9.562], [0.188, 4.408, 11.343], [-4.136, 10.314, 11.356], [-6.166, 8.753, 11.339], [-4.282, 4.44, 11.422], [-2.094, 8.745, 11.53], [-2.041, 3.187, 11.781], [-4.296, 11.743, 13.413], [-4.659, 5.439, 13.682], [0.97, 5.056, 13.646], [-6.189, 8.158, 13.897], [-2.52, 8.136, 14.032], [-2.792, 2.23, 14.106], [-1.756, 5.072, 14.188], [-4.422, 7.724, 15.243], [2.332, 6.422, 15.478], [-7.03, 6.636, 15.457], [-3.132, 4.052, 15.726], [-2.003, 6.76, 15.747], [-2.205, 9.546, 15.81], [1.955, 3.466, 15.896], [-0.452, 2.362, 16.058], [0.069, 7.776, 16.075], [-0.341, 4.742, 15.954], [-4.308, 10.606, 16.029], [-4.918, 5.56, 16.222], [-2.286, 2.197, 17.765], [-6.112, 7.704, 17.804], [1.654, 5.251, 17.739], [-0.384, 0.417, 17.872], [-1.874, 4.526, 17.871], [-4.57, 3.431, 18.032], [-2.364, 8.17, 17.937], [-3.596, 6.154, 18.017], [-6.359, 5.363, 18.04], [-4.371, 9.319, 17.942], [-0.427, 6.508, 18.079], [0.316, 3.196, 18.137], [-4.255, 10.902, 19.914], [-0.1, 7.976, 20.066], [-4.555, 7.793, 20.137], [-0.377, 4.846, 20.177], [-2.364, 9.437, 20.059], [1.797, 6.486, 19.941], [-4.99, 5.442, 20.024], [-0.898, 2.464, 20.077], [-7.177, 7.114, 20.02], [-2.966, 4.112, 20.029], [2.031, 3.814, 20.03], [-2.148, 6.746, 20.216], [-5.946, 7.665, 22.099], [-1.743, 4.751, 22.123], [-4.623, 3.38, 22.175], [-0.439, 0.452, 22.077], [-2.564, 8.091, 22.131], [1.7, 5.112, 22.093], [-6.417, 5.321, 22.09], [-2.219, 2.385, 22.126], [-3.8, 5.934, 22.103], [0.412, 3.034, 22.104], [-4.382, 9.651, 22.091], [-0.107, 6.649, 22.15], [-4.267, 10.899, 24.302], [-0.037, 7.944, 24.282], [-4.559, 7.782, 24.014], [-0.379, 4.83, 24.092], [-2.394, 9.403, 24.202], [1.856, 6.436, 24.213], [-5.114, 5.407, 24.096], [-0.875, 2.495, 24.162], [-7.196, 7.108, 24.22], [-2.988, 4.205, 24.214], [2.033, 3.768, 24.167], [-2.109, 6.748, 24.08]]}}], "notes_on_the_results": {"notes": ["at electron barriers under 0.09 eV the Fermi level is inside r²SCAN's own conduction band, whose electrons may hold the barrier up", "the search could add or remove atoms at the chemical potentials given, as if from a reservoir, and the interface energy includes what that gained; had the two crystals been their only source, with pure elements left over, the same cells would give 1.02 J/m², or less if those elements reacted in turn"]}, "run_times": ["structure search with the learned potential PET-MAD (162 atoms): 1,198 s on 16 vCPUs (AMD EPYC).", "r²SCAN relaxation in our DFT code (162 atoms): 412 s on 16 vCPUs (AMD EPYC).", "r²SCAN single point in our DFT code (162 atoms): 1,521 s on 16 vCPUs (AMD EPYC)."]}